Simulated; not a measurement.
{"formula": "MgPd3Au2", "space_group": "P-62m", "property": "band gap", "method": {"name": "HSE06, without phonons or spin–orbit coupling", "program": "dft", "known_error": "In our tests HSE06 closed several narrow gaps, of up to 0.3 eV, and an optical one of 0.75 eV. A zero can also be false where the real crystal has a lower symmetry."}, "values": {"band_gap_eV": 0.0, "band_gap_with_spin_orbit_eV": null}, "structure": {"cell": {"a": 4.918, "c": 4.581}, "sites": [["Mg", "1a", 0, 0, 0], ["Pd", "3g", 0.3367, 0, 0.5], ["Au", "2c", "1/3", "2/3", 0]], "relaxed_in": "r²SCAN", "starting_structure": "a calculated one, made by putting other elements into a structure from the Materials Project or the Crystallography Open Database and relaxing it with the learned potential PET-OMat"}, "ground_state": {"method": "r²SCAN", "program": "dft", "energy_above_hull_meV_per_atom": 53, "band_gap_eV": 0.0, "band_gap_with_spin_orbit_eV": 0.0, "magnetic_order": "none"}, "notes_on_the_results": {"notes": ["HSE06 with spin–orbit coupling wasn't run, since so plain a metal would have no gap with it either.", "The remaining notes are on the crystal's structure and ground state.", "The crystal lies 53 meV per atom above another structure of this formula, one built by analogy with a form of Pd₃Au₂Cd, in space group Cmmm."]}, "run_times": {"this_property": ["HSE06 single point with band energies (6 atoms, 6×6×6 k-mesh, bands at 6 k-points): 34 s on 16 vCPUs (AMD EPYC)."]}}